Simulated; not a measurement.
{"formula": "C10H8O2", "space_group": "P2_1", "property": "refractive index and optical absorption", "method": {"name": "r²SCAN+rVV10 by independent particles, moved to HSE06's gap, without excitons, local fields, phonons or spin–orbit coupling", "program": "dft", "known_error": "In our tests on three crystals of molecules or rare-gas atoms the refractive index was 6 to 9% too high, partly because their relaxed cells are denser than the measured ones."}, "notes": ["Local fields, which are strong in a molecule or a molecular ion, would lower the index most along its bonds, and can halve the birefringence, though they hardly changed a carbonate's.", "The onsets rest on HSE06's gap, which is too narrow in such crystals, and leave out excitons, which lower a real edge and so take back much of that error, or reverse it. In our two tests, that gap lay 0.3 and 0.4 eV above the measured edge of absorption.", "Coordinates of k are in the reciprocal axes of the conventional cell.", "The remaining notes are on the crystal's structure and ground state.", "In a crystal of molecules, the gap in r²SCAN+rVV10 was typically 35 to 45% narrower than by G₀W₀ in our tests."], "values": {"refractive_index_at_long_wavelengths": 1.86, "electronic_permittivity": 3.45, "refractive_index_at_589_nm": 1.94, "refractive_index_at_589_nm_by_polarisation": {"at 34° from a": 1.55, "at 29° from c": 2.02, "along b": 2.18}, "birefringence_at_long_wavelengths": 0.532, "birefringence_at_589_nm": 0.627, "abbe_number": 14, "onset_of_direct_absorption_at_1_per_μm_eV": 3.86, "onset_above_band_gap_eV": 0.17, "onset_of_direct_absorption_at_10_per_μm_eV": 3.96, "direct_absorption_at_589_nm_per_μm": 0, "efficiency_of_an_ideal_solar_cell_0.5_μm_thick_by_direct_absorption_percent": 0.1}, "structure": {"cell": {"a": 3.886, "b": 15.958, "c": 5.838, "beta": 95.28}, "sites": [["C", "2a", 0.0086, 0, 0.3774], ["C", "2a", 0.0285, 0.1478, 0.497], ["C", "2a", 0.0734, 0.4173, 0.5845], ["C", "2a", 0.0723, 0.5616, 0.4661], ["C", "2a", 0.2348, 0.3951, 0.3886], ["C", "2a", 0.2398, 0.5402, 0.2697], ["C", "2a", 0.2518, 0.6863, 0.167], ["C", "2a", 0.3164, 0.4555, 0.2327], ["C", "2a", 0.3295, 0.6062, 0.1205], ["C", "2a", 0.3396, 0.761, 0.0346], ["H", "2a", 0.0067, 0.3691, 0.7027], ["H", "2a", 0.1385, 0.0185, 0.2289], ["H", "2a", 0.1056, 0.7937, 0.9653], ["H", "2a", 0.4931, 0.8045, 0.1472], ["H", "2a", 0.2961, 0.3297, 0.362], ["H", "2a", 0.5153, 0.2422, 1.1074], ["H", "2a", 0.4469, 0.4386, 0.0828], ["H", "2a", 0.4652, 0.5936, 0.9702], ["O", "2a", 0.0774, 0.7068, 0.3522], ["O", "2a", 0.2003, 0.1726, 0.3474]], "relaxed_in": "r²SCAN+rVV10", "starting_structure": "a measured one from the Crystallography Open Database"}, "ground_state": {"method": "r²SCAN+rVV10", "program": "dft", "energy_above_hull_meV_per_atom": 183, "magnetic_order": "none"}, "notes_on_the_results": {"notes": ["Every transition is moved up by 0.76 eV, which makes the least direct gap 3.86 eV, as in HSE06. The band gap in HSE06 is 3.70 eV, and without phonons nothing is absorbed between the two.", "The transition across r²SCAN+rVV10's least direct gap, at the zone-boundary point k = (0.5, 0, 0), is weak: its Kane energy 2|p|²/m is 0.37 eV, as a mean over polarisations. The first transition at that point whose mean Kane energy is 1 eV or more lies 0.28 eV higher. But absorption is strong just above that gap, so the transition across the least direct gap doesn't describe the edge.", "Some polarisation reaches 1 per μm at 3.86 eV, and at 3.99 eV all of them do, a spread of 0.12 eV. The first polarisation lies at 39° from c and the last at 38° from a, 85° apart.", "Up to 11 eV, the mean ε₂, smoothed by 0.1 eV, has 5 peaks, of which the lowest in energy and the most prominent are 5.5 at 4.1 eV, 5.5 at 4.7 eV, 4.6 at 5.2 eV and 2.0 at 7.3 eV.", "The remaining notes are on the crystal's structure and ground state.", "Its volume ends 7% smaller than in the measured structure from which it began. The calculation leaves out thermal and zero-point expansion."]}, "run_times": {"this_property": ["HSE06 single point with band energies (40 atoms, 24 k-points, bands at 5 k-points): 30 s on 16 vCPUs (AMD EPYC).", "r²SCAN+rVV10 single point with independent-particle optics (40 atoms, 42 k-points, 152 bands, k·p interpolation between the k-points): 53 s on 16 vCPUs (Intel Xeon).", "r²SCAN+rVV10 single point with independent-particle optics (40 atoms, 42 k-points, 1 k-point for the optics, 55 empty bands): 28 s on 16 vCPUs (Intel Xeon).", "Together these used 30 vCPU-minutes."]}}